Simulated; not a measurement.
{"formula": "Sr2ZnAs2", "space_group": "Ibam", "property": "refractive index and optical absorption", "method": {"name": "r²SCAN+rVV10 by independent particles, moved to HSE06's gap, without excitons, local fields, phonons or spin–orbit coupling", "program": "dft", "known_error": "In our tests on 54 crystals with direct gaps over 1.2 eV, it missed the refractive index measured below the gap by 3% on average, while Abbe numbers were about a quarter too high, and absorption near the edge was often only half the measured."}, "notes": ["The onsets share the error of HSE06's gap. In our tests on 150 semiconductors to which it gave 1 to 4 eV, HSE06 missed the measured gap by 0.3 eV on average, and was up to about 1 eV too narrow in ionic ones.", "Coordinates of k are in the reciprocal axes of the conventional cell."], "caution": "Some of these results are doubtful; see the notes after them.", "values": {"refractive_index_at_long_wavelengths": 2.95, "electronic_permittivity": 8.69, "refractive_index_at_589_nm": 3.52, "refractive_index_at_589_nm_by_polarisation": {"along a": 3.42, "along b": 3.46, "along c": 3.66}, "birefringence_at_long_wavelengths": 0.146, "birefringence_at_589_nm": 0.238, "abbe_number": null, "onset_of_direct_absorption_at_1_per_μm_eV": 1.64, "onset_above_band_gap_eV": 0.52, "onset_of_direct_absorption_at_10_per_μm_eV": 2.43, "direct_absorption_at_589_nm_per_μm": 3.3, "efficiency_of_an_ideal_solar_cell_0.5_μm_thick_by_direct_absorption_percent": 18.2}, "structure": {"cell": {"a": 6.569, "b": 12.768, "c": 6.334}, "sites": [["Sr", "8j", 0.1949, 0.3605, 0], ["Zn", "4a", 0, 0, 0.25], ["As", "8j", 0.2118, 0.1131, 0]], "relaxed_in": "r²SCAN+rVV10", "starting_structure": "a guess, made by putting other elements into another crystal's structure, and relaxing or resizing it with learned potentials"}, "ground_state": {"method": "r²SCAN+rVV10", "program": "dft", "energy_above_hull_meV_per_atom": 0, "magnetic_order": "none"}, "notes_on_the_results": {"notes": ["Every transition is moved up by 0.35 eV, which makes the least direct gap 1.49 eV, as in HSE06. The band gap in HSE06 is 1.13 eV, and without phonons nothing is absorbed between the two.", "The transition across r²SCAN+rVV10's least direct gap, at the zone-boundary point k = (0, 1, 0), is forbidden or nearly so: its Kane energy 2|p|²/m is under 0.01 eV. The first transition at that point whose mean Kane energy is 1 eV or more lies 1.00 eV higher.", "Some polarisation reaches 1 per μm at 1.57 eV, and at 1.87 eV all of them do, a spread of 0.31 eV. By axis, it is first reached at 1.87 eV along a, 1.64 eV along b and 1.57 eV along c.", "Up to 8 eV, the mean ε₂, smoothed by 0.1 eV, has a peak of 13 at 3.9 eV.", "Light of 589 nm lies above the direct gap, so the index there is the real part of a complex one, which we haven't tested and which can change fast with the wavelength. The mean index rises by 0.5324 from 656 to 486 nm, for an Abbe number of 4.7, which doesn't count, since the crystal absorbs at or near those wavelengths.", "Sunlight (AM1.5G) offers 43.6 mA/cm² above the band gap of 1.13 eV, of which a film 500 nm thick on a mirror, with no reflection at its front, absorbs 24.1 by direct transitions. With only the radiative loss of a perfect absorber with that gap, a film's efficiency would be 18.2%. With so indirect a gap a real film also absorbs with a phonon's help, as silicon does, and could be far more efficient.", "Spin–orbit coupling, which is left out, narrows the band gap by 0.08 eV, and may move the onsets by as much.", "The remaining notes are on the crystal's structure and ground state.", "At its size, the gap in r²SCAN+rVV10 is typically 20 to 40% too narrow, by our tests, and can be under half the real one."]}, "run_times": {"this_property": ["HSE06 single point with band energies (10 atoms, 75 k-points, bands at 2 k-points): 32 s on 16 vCPUs (AMD EPYC).", "r²SCAN+rVV10 single point with independent-particle optics, 2 runs (10 atoms, 128 k-points): 35 s (1 k-point for the optics, 36 empty bands) and 5.2 min (69 empty bands, k·p interpolation between the k-points) on 4 vCPUs (AMD EPYC).", "Together these used 31 vCPU-minutes."]}}